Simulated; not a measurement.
{"formula": "Ti3Au2Al3", "space_group": "Pmmm", "property": "magnetic ground state among collinear orders", "method": {"name": "r²SCAN", "program": "dft", "known_error": "On metals with no moment on V to Ni or in an f shell in our tests, it told rightly whether a magnet has a net moment or is an antiferromagnet in 4 of 7, gave moments to 7 of 18 that have no magnetic order, and made weak magnets' moments several times too large. Its competing phases and elements may have used any of our builds. Put on one zero, their energies agreed within 0.13 meV per atom in nine of ten, but about one magnetic run in fifty ended in another state."}, "notes": ["The moments are spins alone, and a site's is that within a sphere whose radius is about 0.4 of its atom's shortest bond.", "A label such as Ti1 counts that element's sites, in the structure's order.", "The values with spin–orbit coupling rest on a further run, with no atom moved and the spins started along c. All the others leave it out.", "r²SCAN can give a metal moments that are too large, or that the real one lacks, and can choose the wrong order."], "caution": "Some of these results are doubtful; see the notes after them.", "structure": {"cell": {"a": 4.053, "b": 4.117, "c": 7.7}, "sites": [["Ti", "1a", 0, 0, 0], ["Ti", "2s", 0.5, 0, 0.2531], ["Au", "2r", 0, 0.5, 0.2522], ["Al", "1c", 0, 0, 0.5], ["Al", "1f", 0.5, 0.5, 0], ["Al", "1h", 0.5, 0.5, 0.5]], "relaxed_in": "r²SCAN", "starting_structure": "a calculated one from the Alexandria database"}, "values": {"magnetic_order": "antiferromagnetic", "kind_of_order_is_decided_in_this_method": true, "net_moment_μB_per_formula_unit": 0.0, "site_moments_μB": {"Ti1": [0.95, -0.95], "Ti2": [0.73, -0.73]}, "with_spin_orbit": {"sizes_of_spin_moments_μB": {"Ti": {"from": 0.73, "to": 0.94}}}, "without_it_on_the_same_k_points": {"sizes_of_spin_moments_μB": {"Ti": {"from": 0.74, "to": 0.95}}}, "list_of_orders": [{"order": "the ground state's order (spins opposed in none of the Ti1–Ti2 pairs at 2.82 Å, all of the Ti2–Ti2 pairs at 3.84 Å, none of the Ti1–Ti1 pairs at 4.03 Å and all at 4.09 Å)", "energy_meV_per_magnetic_atom": -26}, {"order": "spins opposed in none of the Ti1–Ti2 pairs at 2.82 Å, all of the Ti2–Ti2 pairs at 3.84 Å, none of the Ti1–Ti1 pairs at 4.03 Å and none at 4.09 Å", "energy_meV_per_magnetic_atom": -2.3}, {"order": "spins opposed in none of the Ti1–Ti2 pairs at 2.82 Å, none of the Ti2–Ti2 pairs at 3.84 Å, none of the Ti1–Ti1 pairs at 4.03 Å and all at 4.09 Å", "energy_meV_per_magnetic_atom": -1.4}, {"order": "parallel spins (0.4 to 0.9 μB on Ti)", "energy_meV_per_magnetic_atom": 0}]}, "ground_state": {"method": "r²SCAN", "program": "dft", "energy_above_hull_meV_per_atom": 12}, "notes_on_the_results": {"notes": ["By their coarse meshes of k-points, the list's energies can be several meV off.", "Spins are parallel out to 2.81 Å, and opposed in all of the Ti2–Ti2 pairs at 3.80 Å and in none at 3.90 Å. The spins form (011) layers 0.9 to 1.8 Å apart, three up and three down.", "This is the lowest state found from 18 collinear starts. The list's distances and energies, per Ti, are from rougher runs with fewer k-points, on the structure relaxed from parallel spins. With the two compared states relaxed and with the full k-points, this state lies 26 meV per Ti below parallel spins. The list leaves out further states, from +7.7 up."]}}